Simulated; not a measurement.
{"formula": "RbAsO2", "space_group": "Pbcm", "property": "Seebeck coefficient against doping and temperature", "of": {"carriers": "holes"}, "method": {"name": "Boltzmann equation at a constant relaxation time, on r²SCAN's bands with spin–orbit coupling", "program": "The DFT code and BoltzTraP2 26.3.1", "known_error": "In our only tests with gaps over 1 eV in r²SCAN, on three oxides and TiCoSb, whose gaps reach 2.2 eV, it fell short of all 14 measured coefficients, typically by a third."}, "notes": ["BoltzTraP2 interpolated the bands from 286 k-points that symmetry leaves distinct, and misses further points near the edges by about 2 meV.", "Each mass is that of one parabolic band with as many holes and the same conductivity or Seebeck coefficient.", "The values without an axis are for grains of all orientations side by side.", "While one sign of carrier conducts, the coefficient depends on how the relaxation time changes with energy, and not on its length. The second set of values has scattering in proportion to the density of states, which in doped crystals missed measurements by more, nearly always falling short, and sometimes had the wrong sign.", "Doping only moves the Fermi level in the static crystal's bands, which is crude at 10²¹ per cm³. Phonon drag and polarons are left out, and whether the crystal can be so doped or so heated isn't calculated.", "The remaining notes are on the crystal's structure and ground state.", "The gap in r²SCAN is typically 20 to 30% too narrow, by our tests."], "caution": "Some of these results are doubtful; see the notes after them.", "structure": {"cell": {"a": 7.433, "b": 7.807, "c": 5.486}, "sites": [["Rb", "4d", 0.139, 0.1011, 0.25], ["As", "4d", 0.3494, 0.6357, 0.25], ["O", "4c", 0.7688, 0.25, 0], ["O", "4d", 0.2236, 0.4558, 0.25]], "relaxed_in": "r²SCAN", "starting_structure": "a measured one from the Crystallography Open Database"}, "values": {"net_doping_per_cm3": [1e+18, 1e+19, 1e+20, 1e+21], "seebeck_coefficient_microvolt_per_K": {"300 K": [753, 554, 357, 169], "600 K": [823, 625, 426, 230], "900 K": [851, 652, 454, 255]}, "seebeck_coefficient_with_scattering_by_density_of_states_microvolt_per_K": {"300 K": [695, 497, 300, 119], "600 K": [790, 591, 394, 202], "900 K": [839, 641, 443, 248]}, "seebeck_coefficient_by_axis_microvolt_per_K": {"a": {"300 K": [745, 547, 350, 160], "600 K": [809, 610, 412, 214], "900 K": [834, 636, 438, 238]}, "b": {"300 K": [780, 581, 384, 196], "600 K": [843, 645, 446, 248], "900 K": [859, 661, 462, 262]}, "c": {"300 K": [746, 548, 351, 164], "600 K": [828, 630, 432, 237], "900 K": [865, 667, 469, 272]}}, "conductivity_over_relaxation_time_1e18_per_ohm_m_s": {"300 K": [0.0054, 0.054, 0.53, 4.8], "600 K": [0.0037, 0.037, 0.37, 3.5], "900 K": [0.0029, 0.029, 0.28, 2.7]}, "conductivity_over_relaxation_time_by_axis_1e18_per_ohm_m_s": {"a": {"300 K": [0.0081, 0.081, 0.8, 7.0], "600 K": [0.0051, 0.051, 0.5, 4.7], "900 K": [0.0037, 0.037, 0.36, 3.4]}, "b": {"300 K": [0.0033, 0.033, 0.33, 3.2], "600 K": [0.0028, 0.028, 0.28, 2.7], "900 K": [0.0023, 0.023, 0.23, 2.3]}, "c": {"300 K": [0.0047, 0.047, 0.46, 4.0], "600 K": [0.0032, 0.032, 0.32, 3.0], "900 K": [0.0026, 0.026, 0.26, 2.5]}}, "fermi_level_below_the_valence_band_top_eV": {"300 K": [-0.17, -0.11, -0.05, 0.02], "600 K": [-0.39, -0.27, -0.16, -0.03], "900 K": [-0.64, -0.46, -0.28, -0.09]}, "conductivity_mass_in_electron_masses": {"300 K": [5.3, 5.3, 5.3, 5.9], "600 K": [7.6, 7.6, 7.7, 8.2], "900 K": [9.9, 9.9, 9.9, 10]}, "seebeck_mass_in_electron_masses": {"300 K": [7.5, 7.5, 7.4, 7.3], "600 K": [6.4, 6.4, 6.4, 6.2], "900 K": [5.3, 5.3, 5.3, 5.1]}, "highest_power_factor_over_relaxation_time_1e10_W_per_m_K2_s": {"300 K": 14, "600 K": 18, "900 K": 18}, "doping_at_that_power_factor_per_cm3": {"300 K": 1e+21, "600 K": 1e+21, "900 K": 1e+21}, "seebeck_coefficient_at_that_power_factor_microvolt_per_K": {"300 K": 169, "600 K": 230, "900 K": 255}, "gap_of_these_bands_eV": 4.31}, "ground_state": {"method": "r²SCAN", "program": "dft", "energy_above_hull_meV_per_atom": 0, "magnetic_order": "none"}, "notes_on_the_results": {"notes": ["The holes are so heavy that they may hop rather than move in bands, which the calculation assumes.", "The bands have a gap of 4.31 eV, against a gap of 4.31 eV without spin–orbit coupling.", "Within 0.3 eV of their top, the valence bands have maxima at the zone-boundary point k = (0.5, 0, 0.5) (one valley, shared by 2 bands), at a point near k = (0.5, 0.5, 0.33) (2 valleys, 0.06 eV lower) and at the zone-boundary point k = (0.5, 0.5, 0.5) (one valley, 0.10 eV lower). Here k is in the reciprocal axes of the conventional cell. Valleys with a barrier of under 15 meV between them count as one.", "The highest power factor is sought among the dopings of 10¹⁷ to 10²¹ per cm³ that give the coefficient the carriers' own sign, and leave the Fermi level within 0.5 eV of the gap. At 300, 600 and 900 K it is still rising at one of those limits."]}, "run_times": {"this_property": ["r²SCAN+SOC single point with band energies, 3 runs (16 atoms, 45 k-points): from 20 s (bands at 30 k-points) to 57 s (bands at 142 k-points) on 16 vCPUs, summing to 1.8 min.", "BoltzTraP2, band interpolation and Boltzmann transport (16 atoms, 13 bands, 286 irreducible k-points): 4 s on 4 vCPUs (AMD EPYC).", "BoltzTraP2, band interpolation and search for valleys (16 atoms, 13 bands, 286 irreducible k-points): 2 s on 4 vCPUs (AMD EPYC).", "Together these used 29 vCPU-minutes."]}}